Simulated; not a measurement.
{"formula": "IrGe", "space_group": "Pnma", "property": "surface energy and work function", "of": {"face": "(1 0 1)", "termination": "Ge, with Ir2Ge at 0.70 Å beneath it as cut"}, "method": {"name": "r²SCAN on a slab", "program": "dft", "known_error": "In our r²SCAN tests, work functions were 0.2 eV too low on average and up to 0.7 (37 faces of 16 crystals), and five elements' mean surface energies within 21% of measurement; compounds' are untested."}, "notes": ["The surface stress is rough: in our test on one face of a metal, it went from 0.8 to 1.9 N/m with the mesh and the thickness.", "The cut breaks 20.0 Ir–Ge (2.48 to 2.55 Å) and 6.7 Ir–Ir (2.83 Å) bonds per nm², for the two new faces together.", "The slab is bare and stoichiometric. A learned potential (PET-OMat) chose its cut and starting positions, from which r²SCAN relaxed it. A reconstruction may have been missed, and no other thickness was tried.", "The values leave out spin–orbit coupling."], "caution": "The crystal's structure or ground state is in some doubt; see the notes after the results.", "values": {"surface_energy_J_per_m2": 1.76, "work_function_eV": 4.96, "tensile_surface_stress_averaged_over_directions_N_per_m": 2.9, "outer_atoms_move_out_from_slab_middle_A": {"Ge": -0.11}}, "structure": {"cell": {"a": 5.573, "b": 3.562, "c": 6.294}, "sites": [["Ir", "4c", 0.0014, 0.25, 0.2093], ["Ge", "4c", 0.193, 0.25, 0.5772]], "relaxed_in": "r²SCAN", "starting_structure": "a measured one from the Crystallography Open Database", "slab": {"atoms": 24, "thickness_A": 12.5, "surface_cell": {"a": 3.56, "b": 8.41, "gamma": 90.0}}}, "ground_state": {"method": "r²SCAN", "program": "dft", "energy_above_hull_meV_per_atom": 0, "magnetic_order": "none"}, "notes_on_the_results": {"notes": ["The remaining notes are on the crystal's structure and ground state.", "Learned potentials relaxed some other structures of this formula and put them higher, and DFT didn't calculate them, so one may still be lower."]}, "run_times": {"this_property": ["The learned potential PET-OMat, screening and relaxations of candidate slabs, 3 runs (at most 112 atoms): from 34 s (1 face) to 2.9 min (13 faces) on 16 vCPUs (AMD EPYC), summing to 4.1 min.", "r²SCAN relaxation in a fixed cell, 3 runs (cell with vacuum): from 1.7 min (24 atoms, 55 k-points, 6 steps) to 3.6 min (24 atoms, 77 k-points, 6 steps) on 16 vCPUs, summing to 7.9 min.", "r²SCAN single point, 6 runs: from 9 s (8 atoms, 1,760 k-points) to 43 s (32 atoms, 80 k-points, cell with vacuum) on 16 vCPUs (AMD EPYC), summing to 2.5 min.", "Together these used 3.9 vCPU-hours.", "These runs were for 3 cuts of its faces together."]}}